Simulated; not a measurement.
{"formula": "NaSrP3O9", "space_group": "P-1", "property": "phonon spectrum", "method": {"name": "harmonic phonons by finite displacements in r²SCAN", "program": "The DFT code for the forces and phonopy 4.13 for the interpolation, with our own scripts for the force constants and sums", "known_error": "In our tests of r²SCAN on insulators without moments, the highest optical frequency at Γ, without any longitudinal shift, was typically 1.3% from the measured one (91 crystals) and the entropy at 298 K 1.2% (62), with nine in ten within about 6 and 4%, but one soft polar mode was 30% too low."}, "notes": ["The force constants are from frozen waves at 8 distinct wavevectors, on a superlattice that is at least 13 Å across.", "The LO–TO splitting is from Born charges and ε∞ found by perturbation theory with r²SCAN.", "The optical frequencies at Γ are without the shift of the longitudinal modes.", "The sums over the modes are given whether or not the crystal survives to each temperature, and leave out anharmonicity and thermal expansion.", "An instability between the calculated wavevectors could be missed, as could a weak one to a uniform strain.", "The Debye temperature is that of a Debye spectrum with the same mean frequency, and can lie far from the usual one, which rests on the sound waves.", "The dispersion's lines are in the reciprocal axes of the conventional cell, and run from Γ up to the wave that doubles the primitive cell. A point with * is interpolated, which is least sure for the lowest branches, and can make a real mode imaginary. At ζ = 0 the longitudinal modes have their shift for that direction.", "Wavevectors q are in the reciprocal axes of the conventional cell.", "The remaining notes are on the crystal's structure and ground state.", "The gap in r²SCAN is typically 20 to 30% too narrow, by our tests."], "values": {"has_imaginary_modes": false, "highest_frequency_cm-1": 1335, "optical_frequencies_at_gamma_cm-1": [78, 84, 90, 94, 100, 109, 116, 118, 124, 129, 136, 140, 145, 156, 164, 166, 169, 169, 178, 190, 194, 201, 206, 208, 215, 217, 218, 242, 249, 276, 278, 304, 306, 317, 317, 333, 339, 376, 380, 388, 390, 428, 435, 450, 454, 465, 475, 498, 505, 519, 531, 535, 537, 554, 557, 573, 578, 693, 710, 731, 734, 763, 765, 876, 877, 1019, 1024, 1064, 1068, 1086, 1087, 1100, 1100, 1148, 1174, 1204, 1215, 1253, 1259, 1269, 1294], "highest_longitudinal_frequency_at_gamma_cm-1": 1334, "frequencies_at_zone_boundary_cm-1": {"q = (1/2, 0, 0)": [38, 70, 72, 91, 96, 98, 105, 107, 109, 118, 123, 130, 130, 135, 140, 150, 153, 158, 158, 161, 176, 187, 197, 199, 202, 203, 213, 219, 223, 227, 229, 250, 262, 276, 284, 291, 326, 332, 337, 338, 352, 356, 397, 399, 430, 431, 470, 472, 479, 480, 493, 495, 531, 533, 542, 545, 568, 570, 593, 600, 681, 688, 725, 734, 777, 778, 934, 966, 983, 1005, 1062, 1063, 1077, 1114, 1132, 1132, 1147, 1149, 1209, 1221, 1256, 1256, 1279, 1281], "q = (0, 0, 1/2)": [46, 54, 69, 71, 74, 84, 89, 103, 108, 111, 122, 122, 126, 133, 134, 149, 157, 166, 169, 171, 172, 181, 191, 195, 201, 210, 211, 218, 221, 221, 247, 249, 272, 279, 304, 308, 314, 318, 339, 340, 374, 383, 388, 396, 432, 432, 456, 456, 470, 472, 498, 504, 524, 533, 533, 536, 555, 557, 577, 577, 702, 710, 732, 733, 764, 767, 877, 877, 1026, 1043, 1067, 1074, 1084, 1089, 1104, 1110, 1157, 1173, 1204, 1215, 1255, 1261, 1272, 1329], "q = (0, 1/2, 1/2)": [51, 76, 77, 85, 89, 97, 104, 107, 111, 115, 117, 120, 123, 133, 133, 149, 151, 162, 167, 171, 175, 185, 190, 196, 196, 202, 209, 210, 223, 227, 248, 250, 275, 278, 306, 308, 319, 321, 335, 342, 378, 380, 390, 395, 430, 432, 451, 452, 465, 472, 498, 505, 522, 530, 533, 539, 555, 557, 570, 583, 698, 712, 732, 733, 755, 773, 876, 877, 1018, 1041, 1068, 1080, 1084, 1087, 1102, 1110, 1144, 1174, 1209, 1226, 1252, 1259, 1273, 1334], "q = (0, 1/2, 0)": [57, 58, 66, 68, 98, 101, 103, 108, 111, 113, 121, 124, 124, 134, 141, 147, 151, 158, 161, 172, 176, 187, 194, 195, 199, 205, 207, 211, 218, 226, 247, 250, 278, 278, 305, 309, 318, 318, 334, 337, 376, 381, 387, 393, 426, 436, 449, 456, 469, 472, 499, 507, 527, 532, 534, 537, 553, 560, 575, 580, 693, 712, 732, 734, 756, 772, 876, 877, 1027, 1031, 1067, 1073, 1086, 1086, 1100, 1101, 1152, 1173, 1213, 1222, 1246, 1268, 1305, 1312], "q = (1/2, 0, 1/2)": [58, 68, 76, 87, 89, 91, 95, 102, 106, 120, 125, 126, 135, 136, 143, 144, 149, 152, 163, 170, 186, 194, 198, 199, 203, 207, 213, 217, 219, 229, 234, 243, 266, 268, 283, 291, 328, 329, 339, 342, 352, 354, 396, 402, 427, 434, 471, 476, 480, 481, 486, 499, 530, 532, 536, 544, 564, 566, 592, 593, 681, 689, 724, 735, 779, 780, 946, 946, 972, 992, 1063, 1064, 1079, 1110, 1133, 1139, 1142, 1149, 1205, 1222, 1257, 1258, 1285, 1293], "q = (1/2, 1/2, 1/2)": [62, 68, 80, 81, 82, 97, 106, 115, 120, 123, 124, 130, 134, 141, 142, 146, 157, 158, 161, 179, 185, 185, 190, 192, 198, 205, 211, 215, 227, 227, 232, 246, 263, 266, 286, 289, 330, 337, 338, 343, 355, 355, 393, 401, 425, 434, 469, 479, 479, 480, 489, 490, 531, 531, 542, 546, 560, 560, 589, 590, 681, 686, 724, 735, 777, 781, 940, 942, 978, 981, 1064, 1064, 1091, 1094, 1128, 1130, 1147, 1149, 1211, 1236, 1251, 1251, 1297, 1297], "q = (1/2, 1/2, 0)": [72, 75, 77, 80, 92, 96, 107, 117, 118, 118, 121, 125, 137, 138, 149, 150, 152, 155, 166, 167, 185, 185, 188, 194, 200, 207, 207, 217, 223, 228, 229, 249, 264, 267, 286, 290, 331, 331, 338, 342, 355, 356, 394, 399, 428, 432, 469, 478, 478, 480, 483, 496, 531, 533, 541, 546, 564, 569, 589, 591, 680, 686, 724, 734, 777, 779, 940, 950, 974, 986, 1063, 1063, 1080, 1093, 1131, 1133, 1147, 1147, 1220, 1226, 1256, 1273, 1284, 1287]}, "dispersion_cm-1": {"(ζ, 0, 0)": {"ζ = 0": [0, 0, 0, 78, 84, 90, 95, 100, 109, 116, 118, 124, 129, 137, 140, 145, 156, 166, 167, 169, 175, 179, 190, 194, 201, 206, 208, 215, 218, 220, 243, 249, 276, 278, 304, 307, 317, 317, 333, 339, 377, 380, 388, 391, 428, 435, 452, 454, 475, 498, 505, 519, 531, 534, 537, 542, 557, 559, 578, 581, 693, 710, 734, 741, 763, 766, 876, 972, 1020, 1024, 1064, 1085, 1087, 1095, 1100, 1113, 1148, 1174, 1210, 1215, 1253, 1260, 1269, 1294], "ζ = 1/4*": [28, 41, 69, 82, 92, 97, 104, 107, 111, 117, 122, 128, 128, 134, 139, 148, 151, 152, 160, 164, 181, 184, 188, 197, 200, 206, 210, 213, 220, 222, 244, 250, 272, 277, 295, 298, 321, 327, 333, 338, 363, 365, 394, 397, 428, 433, 461, 464, 470, 494, 506, 509, 522, 527, 543, 552, 557, 570, 586, 589, 687, 699, 729, 737, 770, 773, 898, 975, 1002, 1014, 1069, 1070, 1073, 1108, 1116, 1125, 1144, 1167, 1209, 1218, 1254, 1258, 1272, 1290], "ζ = 1/2": [38, 70, 72, 91, 96, 98, 105, 107, 109, 118, 123, 130, 130, 135, 140, 150, 153, 158, 158, 161, 176, 187, 197, 199, 202, 203, 213, 219, 223, 227, 229, 250, 262, 276, 284, 291, 326, 332, 337, 338, 352, 356, 397, 399, 430, 431, 470, 472, 479, 480, 493, 495, 531, 533, 542, 545, 568, 570, 593, 600, 681, 688, 725, 734, 777, 778, 934, 966, 983, 1005, 1062, 1063, 1077, 1114, 1132, 1132, 1147, 1149, 1209, 1221, 1256, 1256, 1279, 1281]}, "(0, ζ, 0)": {"ζ = 0": [0, 0, 0, 78, 84, 90, 94, 101, 109, 116, 118, 124, 129, 140, 145, 152, 156, 165, 166, 169, 172, 178, 190, 197, 201, 208, 214, 216, 218, 230, 249, 251, 276, 279, 304, 306, 317, 318, 333, 339, 376, 380, 388, 390, 428, 435, 452, 454, 467, 475, 498, 509, 529, 531, 536, 537, 555, 557, 577, 578, 695, 710, 731, 734, 763, 765, 876, 877, 1024, 1033, 1064, 1073, 1086, 1087, 1100, 1100, 1158, 1174, 1215, 1217, 1253, 1269, 1293, 1315], "ζ = 1/4*": [31, 35, 58, 81, 82, 93, 98, 102, 113, 117, 118, 124, 128, 140, 142, 147, 155, 159, 161, 172, 176, 185, 189, 197, 200, 204, 212, 214, 219, 228, 249, 250, 277, 279, 304, 308, 317, 318, 333, 338, 376, 380, 387, 392, 427, 436, 450, 455, 468, 473, 498, 508, 527, 532, 535, 537, 554, 558, 575, 579, 694, 711, 732, 733, 758, 770, 876, 877, 1025, 1032, 1065, 1073, 1086, 1087, 1099, 1101, 1155, 1174, 1214, 1220, 1249, 1268, 1299, 1314], "ζ = 1/2": [57, 58, 66, 68, 98, 101, 103, 108, 111, 113, 121, 124, 124, 134, 141, 147, 151, 158, 161, 172, 176, 187, 194, 195, 199, 205, 207, 211, 218, 226, 247, 250, 278, 278, 305, 309, 318, 318, 334, 337, 376, 381, 387, 393, 426, 436, 449, 456, 469, 472, 499, 507, 527, 532, 534, 537, 553, 560, 575, 580, 693, 712, 732, 734, 756, 772, 876, 877, 1027, 1031, 1067, 1073, 1086, 1086, 1100, 1101, 1152, 1173, 1213, 1222, 1246, 1268, 1305, 1312]}, "(0, 0, ζ)": {"ζ = 0": [0, 0, 0, 78, 84, 90, 94, 100, 109, 116, 118, 128, 129, 138, 145, 147, 156, 164, 166, 169, 169, 178, 190, 194, 201, 208, 208, 217, 218, 234, 249, 253, 276, 280, 304, 306, 317, 317, 333, 339, 377, 380, 388, 393, 428, 436, 454, 457, 469, 475, 498, 506, 524, 531, 535, 537, 554, 557, 576, 578, 702, 710, 732, 734, 763, 767, 876, 878, 1024, 1044, 1064, 1073, 1086, 1087, 1100, 1115, 1159, 1174, 1204, 1215, 1253, 1266, 1269, 1328], "ζ = 1/4*": [30, 34, 50, 76, 81, 90, 91, 102, 104, 110, 118, 126, 129, 135, 141, 150, 158, 164, 168, 171, 174, 177, 190, 194, 199, 208, 210, 214, 221, 233, 248, 250, 274, 279, 304, 307, 315, 318, 336, 339, 375, 382, 388, 394, 429, 434, 454, 457, 469, 473, 498, 505, 524, 531, 535, 537, 555, 557, 576, 577, 702, 710, 732, 733, 763, 767, 876, 877, 1025, 1043, 1066, 1073, 1085, 1088, 1101, 1113, 1158, 1173, 1204, 1215, 1254, 1264, 1271, 1329], "ζ = 1/2": [46, 54, 69, 71, 74, 84, 89, 103, 108, 111, 122, 122, 126, 133, 134, 149, 157, 166, 169, 171, 172, 181, 191, 195, 201, 210, 211, 218, 221, 221, 247, 249, 272, 279, 304, 308, 314, 318, 339, 340, 374, 383, 388, 396, 432, 432, 456, 456, 470, 472, 498, 504, 524, 533, 533, 536, 555, 557, 577, 577, 702, 710, 732, 733, 764, 767, 877, 877, 1026, 1043, 1067, 1074, 1084, 1089, 1104, 1110, 1157, 1173, 1204, 1215, 1255, 1261, 1272, 1329]}}, "density_of_states": {"bin_width_cm-1": 100, "percent_of_modes": [7, 22, 13, 10, 9, 11, 2, 5, 1, 2, 6, 5, 6, 1]}, "mean_frequency_cm-1": 496, "mean_frequency_by_element_cm-1": {"Na": 190, "Sr": 138, "P": 639, "O": 521}, "debye_temperature_of_the_mean_frequency_K": 951, "widest_gap_cm-1": 95, "branch_groups": [{"branches": 40, "range_cm-1": [0, 343], "kinetic_energy_percent": {"O": 58, "Sr": 15, "Na": 15, "P": 13}}, {"branches": 4, "range_cm-1": [352, 403], "kinetic_energy_percent": {"O": 80, "P": 18}}, {"branches": 2, "range_cm-1": [425, 436], "kinetic_energy_percent": {"O": 86, "P": 13}}, {"branches": 14, "range_cm-1": [449, 600], "kinetic_energy_percent": {"O": 75, "P": 25}}, {"branches": 2, "range_cm-1": [680, 712], "kinetic_energy_percent": {"O": 58, "P": 42}}, {"branches": 2, "range_cm-1": [724, 743], "kinetic_energy_percent": {"P": 55, "O": 45}}, {"branches": 2, "range_cm-1": [755, 781], "kinetic_energy_percent": {"P": 62, "O": 38}}, {"branches": 12, "range_cm-1": [876, 1174], "kinetic_energy_percent": {"O": 78, "P": 22}}, {"branches": 2, "range_cm-1": [1203, 1236], "kinetic_energy_percent": {"O": 58, "P": 42}}, {"branches": 4, "range_cm-1": [1246, 1335], "kinetic_energy_percent": {"O": 55, "P": 45}}], "zero_point_energy_meV_per_atom": 92.2, "vibrational_free_energy_meV_per_atom": {"50 K": 92, "100 K": 90, "200 K": 82, "298 K": 67, "600 K": -11, "1000 K": -165}, "vibrational_entropy_J_per_K_mol_atoms": {"50 K": 1.3, "100 K": 4.8, "200 K": 11.8, "298 K": 17.7, "600 K": 30.9, "1000 K": 42.4}, "isochoric_heat_capacity_J_per_K_mol_atoms": {"50 K": 3.0, "100 K": 7.4, "200 K": 12.9, "298 K": 16.3, "600 K": 21.4, "1000 K": 23.4}, "isochoric_specific_heat_at_298_K_J_per_g_K": 0.656, "mean_on_site_force_constant_N_per_m": {"Na": 57, "Sr": 120, "P": 1035, "O": 384}, "rms_displacement_along_one_axis_at_298_K_Å": {"Na": 0.127, "Sr": 0.09, "P": 0.082, "O": 0.11}, "rms_displacement_along_one_axis_at_0_K_Å": {"Na": 0.068, "Sr": 0.041, "P": 0.042, "O": 0.062}, "rms_displacement_by_axis_at_298_K_Å": {"Na": {"a": 0.102, "b": 0.159, "c": 0.115}, "Sr": {"a": 0.084, "b": 0.085, "c": 0.098}, "P": {"a": 0.075, "b": 0.088, "c": 0.083}, "O": {"a": 0.104, "b": 0.116, "c": 0.108}}}, "structure": {"cell": {"a": 6.826, "b": 7.158, "c": 7.733, "alpha": 83.95, "beta": 80.48, "gamma": 82.96}, "sites": [["Na", "2i", 0.0354, 0.1299, 0.1555], ["Sr", "2i", 0.4888, 0.769, 0.857], ["P", "2i", 0.1032, 0.6186, 0.2232], ["P", "2i", 0.2975, 0.8356, 0.4442], ["P", "2i", 0.3342, 0.2886, 0.7715], ["O", "2i", 0.1315, 0.3539, 0.6992], ["O", "2i", 0.147, 0.7642, 0.0726], ["O", "2i", 0.1615, 0.4152, 0.2], ["O", "2i", 0.1894, 0.6683, 0.3918], ["O", "2i", 0.2462, 0.8437, 0.6377], ["O", "2i", 0.2699, 0.0087, 0.3228], ["O", "2i", 0.3196, 0.1148, 0.8983], ["O", "2i", 0.416, 0.4436, 0.8423], ["O", "2i", 0.4683, 0.2444, 0.5868]], "relaxed_in": "r²SCAN", "starting_structure": "a calculated one from the Materials Project"}, "ground_state": {"method": "r²SCAN", "program": "dft", "energy_above_hull_meV_per_atom": 0, "magnetic_order": "none"}, "notes_on_the_results": {"notes": ["The zone's boundary is listed only where a wave doubles the cell. The softest mode there has 46% of its kinetic energy on O, 31% on Sr and 19% on P, and moves the atoms mostly along b. O moves furthest."]}, "run_times": {"this_property": ["r²SCAN single point, 379 runs: from 7 s (28 atoms, 32 k-points) to 27 s (56 atoms, 16 k-points) on 16 vCPUs (AMD EPYC), summing to 98 min.", "r²SCAN DFPT permittivity and Born charges with their ground state (28 atoms, 36 k-points, further k-points of its own for the field's response): 26 s on 16 vCPUs (AMD EPYC).", "phonopy, phonon spectrum and thermal properties from given force constants (28 atoms): 15 s on 4 vCPUs (AMD EPYC).", "phonopy, phonon density of states from given force constants (28 atoms): 7 s on 4 vCPUs (AMD EPYC).", "phonopy, phonon dispersion from given force constants (28 atoms): 3 s on 4 vCPUs (AMD EPYC).", "Together these used 26 vCPU-hours."]}}